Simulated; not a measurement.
{"formula": "NaOsO3", "space_group": "Pnma", "property": "relaxed structure and ground state", "method": {"name": "LAK", "program": "VASP 6.6.1", "in_general": "The crystal is relaxed with density functional theory in VASP, a plane-wave PAW code, using LAK, a meta-GGA functional, with spin. DFT starts from a learned potential's guess (PET-MAD or PET-OMat) where that lies near the starting structure, and from the starting structure too where the guess goes far. A few collinear magnetic orders are tried wherever a moment survives, and the relaxation keeps the starting symmetry unless such an order lowers it. All this is at 0 K, for perfectly ordered crystals, without zero-point energy, spin–orbit coupling, a Hubbard U or long-range dispersion forces. VASP gives the energies, forces and stresses, and our own optimiser moves the atoms and the cell, with the stress corrected for the finite cutoff."}, "structure": {"cell": {"a": 5.411, "b": 7.596, "c": 5.336}, "sites": [["Na", "4c", 0.044, 0.25, 0.4894], ["Os", "4a", 0, 0, 0], ["O", "4c", 0.481, 0.25, 0.5897], ["O", "8d", 0.2054, 0.5458, 0.7033]], "relaxed_in": "LAK", "starting_structure": "a calculated one from the Materials Project", "before_relaxation": {"space_group": "Pnma", "cell": {"a": 5.4, "b": 7.564, "c": 5.301}, "sites": [["Na", "4c", 0.0426, 0.25, 0.4888], ["Os", "4a", 0, 0, 0], ["O", "4c", 0.4769, 0.25, 0.5874], ["O", "8d", 0.2069, 0.5451, 0.7044]]}}, "values": {"volume_Å3_per_atom": 10.97, "density_g_per_cm3": 7.91, "formation_energy_eV_per_atom": -1.566, "band_gap_eV": 1.05, "least_direct_gap_eV": 1.1, "magnetic_order": "antiferromagnetic", "net_spin_moment_μB_per_formula_unit": 0.0, "largest_atomic_spin_moment_μB": 1.27}, "notes_on_the_results": {"notes": ["Relaxed NaOsO₃: space group Pnma, 20 atoms in the primitive cell, 10.97 Å³ per atom, 7.91 g/cm³", "Neighbours: Na has 8 O at 2.27 to 2.67 Å [2 more O at 3.09 to 3.11 Å]. Os has 6 O (4 at 1.96 and 2 at 1.97 Å) [OsO₆ octahedron]. O1 has 2 Os at 1.96 Å (151° apart) and 2 Na at 2.27 and 2.42 Å. O2 has 2 Os at 1.96 and 1.97 Å (151° apart) and 3 Na (1 at 2.30, 1 at 2.56 and 1 at 2.67 Å). The shortest Na–Os distance is 3.11 Å, Na–Na 3.72 Å and Os–Os 3.80 Å.", "Formation energy: −1.566 eV per atom, from bcc Na (space group Im-3m), hcp Os (space group P6_3/mmc) and O₂ molecules.", "Magnetism: antiferromagnetic, with no net moment. Spins are opposed in all of the Os–Os pairs at 3.80 Å and in none at 5.34 Å. The spins form alternating (110) layers, 2.2 Å apart. The pairs that O bridges at over 140° are Os–O–Os at 3.80 Å (151°), all opposed. The moments within atomic spheres, whose radii are about 0.4 of each atom's shortest bond and so grow with it, are Os ±1.27 μB.", "This is the lowest state found from 18 collinear starts. On the structure relaxed from parallel spins, rougher runs with fewer k-points give the states these energies in meV per Os, by the share of Os–Os pairs that are opposed: this order (all at 3.81 Å, none at 5.33 Å and none at 5.38 Å), −275; 5/6 at 3.81 Å, none at 5.33 Å and half at 5.38 Å, −245; 2/3 at 3.81 Å, none at 5.33 Å and all at 5.38 Å, −209; 2/3 at 3.81 Å, none at 5.33 Å and half at 5.38 Å, −204; parallel, 0. With each relaxed and with the full k-points, this state lies 291 meV per Os below parallel spins. The list leaves out further states, from −202 up. In the list, the state at 0 is a metal.", "Band gap (LAK): 1.05 eV, indirect, from a point near k = (0.02, 0.11, 0.21) to a point near k = (0.22, 0.01, 0.21). At their nearest, the two edges' k-points lie 0.24 Å⁻¹ apart. The least direct gap is 1.10 eV, at a point near k = (0.19, 0.03, 0.19). Here k is in the reciprocal axes of the conventional cell."]}, "run_times": {"this_calculation": ["VASP, LAK single point, 5 runs (20 atoms, light settings): from 4.3 min (72 k-points) to 19 min (72 k-points, spin-polarised) on 4 vCPUs (AMD EPYC), summing to 53 min.", "VASP, LAK single point, 18 runs (spin-polarised): from 3.3 min (20 atoms, 72 k-points, light settings) to 34 min (40 atoms, 32 k-points, light settings) on 16 vCPUs, summing to 3.5 h.", "The learned potential PET-OMat, finite-difference Hessian to precondition DFT's relaxation, 8 runs: from 11 s (20 atoms) to 31 s (40 atoms) on 4 vCPUs (AMD EPYC), summing to 3.2 min.", "VASP, LAK relaxation, 6 runs (spin-polarised): from 14 min (20 atoms, 24 k-points, 4 steps) to 67 min (40 atoms, 32 k-points, 6 steps) on 16 vCPUs, summing to 4.4 h.", "VASP, LAK relaxation, 2 runs (spin-polarised): 15 min (20 atoms, 216 k-points, 4 steps) and 36 min (40 atoms, 36 k-points, 7 steps) on 32 vCPUs (AMD EPYC).", "VASP, LAK single point with band energies (20 atoms, 96 k-points, bands at 246 k-points, spin-polarised): 28 min on 16 vCPUs (Intel Xeon).", "Together these used 166 vCPU-hours."]}}